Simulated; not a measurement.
{"formula": "Mg2Ni6C", "space_group": "P4/mmm", "property": "band gap", "method": {"name": "HSE06, without phonons or spin–orbit coupling", "program": "dft", "known_error": "In our tests HSE06 closed several narrow gaps, of up to 0.3 eV, and an optical one of 0.75 eV. A zero can also be false where the real crystal has a lower symmetry."}, "caution": "The crystal's structure or ground state is in some doubt; see the notes after the results.", "values": {"band_gap_eV": 0.0, "sizes_of_the_largest_moments_within_atomic_spheres_μB": {"Ni": 0.68}}, "structure": {"cell": {"a": 3.761, "c": 7.072}, "sites": [["Mg", "2g", 0, 0, 0.2597], ["Ni", "2e", 0, 0.5, 0.5], ["Ni", "2f", 0, 0.5, 0], ["Ni", "2h", 0.5, 0.5, 0.2637], ["C", "1c", 0.5, 0.5, 0]], "relaxed_in": "r²SCAN", "starting_structure": "a calculated one, made by putting other elements into a structure from the Materials Project or the Crystallography Open Database and relaxing it with the learned potential PET-OMat"}, "ground_state": {"method": "r²SCAN", "program": "dft", "energy_above_hull_meV_per_atom": 65, "band_gap_eV": 0.0, "magnetic_order": "antiferromagnetic"}, "notes_on_the_results": {"notes": ["The remaining notes are on the crystal's structure and ground state.", "The crystal lies 65 meV per atom above another structure of this formula, one from Alexandria in space group Fm-3m.", "DFT often gives a metal weak moments that the real one lacks, so this one's may not be real."]}, "run_times": {"this_property": ["HSE06 single point with band energies (18 atoms, 98 k-points, bands at 10 k-points, spin-polarised): 80 s on 16 vCPUs (AMD EPYC)."]}}